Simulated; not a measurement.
{"formula": "TlCaCeBr6", "space_group": "P-31c", "property": "refractive index and optical absorption", "method": {"name": "r²SCAN+U by independent particles, moved to HSE06's gap, without excitons, local fields, phonons or spin–orbit coupling", "program": "dft", "known_error": "We have no test on magnets, and in our tests on 54 other crystals with direct gaps over 1.2 eV, it missed the refractive index measured below the gap by 3% on average."}, "notes": ["Spin–orbit coupling, which is left out, splits a partly filled f shell, and may change the gap and this spectrum markedly.", "The onsets share the error of HSE06's gap. We have no test on such magnets, and in our tests on 44 magnetic insulators of 3d metals HSE06 missed the measured gap by 0.7 eV on average.", "The remaining notes are on the crystal's structure and ground state.", "In our tests on UO₂, CeO₂ and CeF₃, the gap in r²SCAN+U was about 1 to 3 eV too narrow (against the measured gaps in Chen and Kaltsoyannis, J. Phys. Chem. C 126, 11426, 2022; Lukens et al., Chemical Science, 2023; and Itoh et al., Journal of Luminescence, 2009).", "r²SCAN+U can choose the wrong magnetic order, or give one to a crystal that really has none."], "caution": "Some of these results are doubtful; see the notes after them.", "structure": {"cell": {"a": 7.563, "c": 14.025}, "sites": [["Tl", "2b", 0, 0, 0], ["Ca", "2c", "1/3", "2/3", 0.25], ["Ce", "2d", "2/3", "1/3", 0.25], ["Br", "12i", 0.0027, 0.3686, 0.1324]], "relaxed_in": "r²SCAN+U (U = 1 eV on Ce)", "starting_structure": "a calculated one from the Alexandria database"}, "values": {"refractive_index_at_long_wavelengths": 1.71, "electronic_permittivity": 2.92, "refractive_index_at_589_nm": 1.73, "refractive_index_at_589_nm_by_polarisation": {"across c": 1.74, "along c": 1.72}, "birefringence_at_long_wavelengths": 0.014, "birefringence_at_589_nm": 0.014, "abbe_number": 42, "onset_of_direct_absorption_at_1_per_μm_eV": 5.77, "onset_above_band_gap_eV": 1.25, "onset_of_direct_absorption_at_10_per_μm_eV": 7.0, "direct_absorption_at_589_nm_per_μm": 0, "efficiency_of_an_ideal_solar_cell_0.5_μm_thick_by_direct_absorption_percent": 0.0}, "ground_state": {"method": "r²SCAN+U", "program": "dft", "energy_above_hull_meV_per_atom": 25, "magnetic_order": "ferromagnetic", "kind_of_order_is_decided_in_this_method": false}, "notes_on_the_results": {"notes": ["Every transition is moved up by 2.46 eV, which makes the least direct gap 4.60 eV, as in HSE06. The band gap in HSE06 is 4.52 eV, and without phonons nothing is absorbed between the two.", "The transition across r²SCAN+U's least direct gap, at M, is forbidden or nearly so: its Kane energy 2|p|²/m is under 0.01 eV. The first transition at that point whose mean Kane energy is 1 eV or more lies 2.52 eV higher.", "Direct absorption that is under 1 per μm, but can still matter in a thick piece, begins at the least direct gap of 4.60 eV.", "Up to 12 eV, the mean ε₂, smoothed by 0.1 eV, has a peak of 5.1 at 8.1 eV.", "The shift exceeds the gap that it corrects, so the strength of the absorption near the edge is uncertain. Where that absorption is strong, the index is uncertain too, even at long wavelengths. In a magnet one shift for all transitions is crude, and those within an ion's own shell, which colour many such crystals, are missing. With Tl, spin–orbit coupling could lower the edge by anything from almost nothing to about 1.2 eV, and no value from this spectrum is corrected for that. If p, d or f levels of Tl form a band edge, spin–orbit coupling mixes them, which can brighten a weak or forbidden transition, though not one that parity forbids. r²SCAN+U misplaces the f levels of Ce, so the transitions from or to them are unreliable.", "The remaining notes are on the crystal's structure and ground state.", "The magnetic order is undecided, since the lowest states are too close to rank with confidence. The spins lie 7.6 Å or more apart and hardly couple, so they would be paramagnetic at all but the lowest temperatures."]}, "run_times": {"this_property": ["HSE06 single point with band energies (18 atoms, 12 k-points, bands at 2 k-points, spin-polarised): 5.8 min on 16 vCPUs (Intel Xeon).", "r²SCAN+U single point with independent-particle optics, 2 runs (18 atoms, 75 k-points, spin-polarised): 48 s (1 k-point for the optics, 73 empty bands) and 16 min (151 empty bands, k·p interpolation between the k-points) on 16 vCPUs (Intel Xeon).", "Together these used 6.1 vCPU-hours."]}}